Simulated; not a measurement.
{"material": "amorphous Si₈₄Ge₁₆ oxide", "family": "silicate glasses and oxynitrides", "design": {"base": "Si", "second": "Ge", "second_percent": 16, "third": null, "third_percent": 0, "fourth": null, "fourth_percent": 0, "nitrogen": 0}, "nominal_atomic_percent": {"Ge": 5.33, "O": 66.67, "Si": 28.0}, "method": "The learned potential PET-MAD-S 1.6 cooled 6 melts of about 100 atoms (starting temperature 4200 to 4500 K) at 93 to 99 K/ps, with its pressure corrected to DFT's, to 45% of their starting temperature, and then to 300 K in a few ps. r²SCAN+rVV10 then relaxed each glass's atoms and volume at 0 K. Springs kept the hot anions from pairing. So fast a quench leaves more disorder than a real glass has, and the composition may really crystallise or unmix. VASP then calculated the cells in r²SCAN+rVV10 at one k-point, without spin. A cell counts as relaxed if no force is over 0.15 eV/Å. A learned potential proposes how the ions follow a strain or a field, and directions in which it slides are pinned. That can leave one cell's modulus a fifth too high. The moduli are Voigt's averages, an upper bound. Neighbours are counted within 1.32 times the cation's usual distance to its three nearest anions, and their means are over the cations. The mean bond length averages each kind of bond's median. The formation energy is from the elements' crystals and molecules, whose runs had their own cutoff and k-meshes, with no correction. The electrons' responses are plain r²SCAN's. The spectrum is of independent electrons on a finer mesh, with the empty bands raised by HSE06's shift. Tauc's line is fitted where α is 30,000 to 100,000 per cm, and no gap is given where it ends well below the cells' lowest transitions. The index is at 633 nm, from ε∞ in a finite field, with that spectrum's dispersion.", "check_against_measurements": {"summary": "Against measurements on dense films and bulk glasses of oxides and oxynitrides, this method's mean error, and its root-mean-square error in a change, were: density 1% low and 5% (45 cases); Young's modulus 18% low and 21% (29 cases); index 1% high and 3% (34 cases); dielectric constant κ 3% low and 37% (76 cases); Tauc gap 13% low and 23% (31 cases, and 1 with no value). Over amorphous materials of all sorts, they were 1% high and 2% for 50 bond lengths, and 1% high and 13% for 53 coordination numbers. No formation energy or thermal conductivity was compared.", "properties": {"density": {"bar": "met", "least_change_taken_as_resolved": "12%"}, "Young's modulus": {"bar": "missed, with an error in a change of 21% (23% among films), against a bar of 11% and 64% for predicting no change", "least_change_taken_as_resolved": "26%"}, "refractive index": {"bar": "missed, with an error in a change of 4.1% among films, against a bar of 3.5% and 19% for predicting no change", "least_change_taken_as_resolved": "7%"}, "dielectric constant κ": {"bar": "missed, with an error in a change of 37% (45% among films), against a bar of 15% and 90% for predicting no change", "least_change_taken_as_resolved": "57%"}, "Tauc gap": {"bar": "missed, with an error in a change of 23%, against a bar of 9% and 39% for predicting no change", "least_change_taken_as_resolved": "26%"}, "mean bond length": {"bar": "missed, with an error in a change of 2.7% among films, against a bar of 2% and 22% for predicting no change", "least_change_taken_as_resolved": "4%"}, "mean coordination number": {"bar": "missed, with an error in a change of 13% (15% among films), against a bar of 10% and 69% for predicting no change", "least_change_taken_as_resolved": "17%"}}}, "density_g_per_cm3": {"mean": 2.549, "standard_error": 0.055, "cells": 6}, "youngs_modulus_gpa": {"mean": 63.563, "standard_error": 2.026, "cells": 6}, "refractive_index": {"mean": 1.501, "standard_error": 0.015, "cells": 4}, "static_dielectric_constant": {"mean": 4.299, "standard_error": 0.171, "cells": 4}, "tauc_gap_ev": {"mean": 6.264, "standard_error": 0.191, "cells": 4}, "mean_coordination": {"mean": 4.02, "standard_error": 0.01, "cells": 6}, "mean_bond_length_angstrom": {"mean": 1.643, "standard_error": 0.001, "cells": 6}, "formation_energy_ev_per_atom": {"mean": -2.757, "standard_error": 0.012, "cells": 6}, "reuss_lower_bound_on_youngs_modulus_gpa": 53.718, "neighbours": {"Ge": {"O": {"number": 4.125, "median_distance_angstrom": 1.752}}, "O": {"Ge": {"number": 0.33, "median_distance_angstrom": 1.752}, "Si": {"number": 1.68, "median_distance_angstrom": 1.622}}, "Si": {"O": {"number": 4.0, "median_distance_angstrom": 1.622}}}, "spectrum": {"note": "Near and below the gap it includes the defect states that so fast a quench leaves.", "photon_energy_ev": [5.3, 5.8, 6.3, 6.8, 7.3, 7.8, 8.3, 8.8, 9.3], "epsilon_2": [0.0, 0.0, 0.005, 0.06, 0.148, 0.292, 0.446, 0.532, 0.551]}, "notes_on_the_results": {"remarks": ["HSE06's highest filled and lowest empty levels at Γ, which may be a defect's, lie 6.27, 6.22, 6.37, 6.30 eV apart in the cells. It puts the six levels on each side of the gap 1.34 eV further apart, on average, than r²SCAN does.", "Tauc's line is fitted to the cells' mean r²SCAN spectrum of independent electrons, raised by that much, where α is 30,000 to 100,000 cm⁻¹. α first reaches 10,000 cm⁻¹ at 6.75 eV and 100,000 cm⁻¹ at 8.25 eV.", "The cells' own indices are 1.525, 1.526, 1.492, 1.461, and those cells' mean density is 2.530 g/cm³."]}, "run_times": ["melt and quench on the learned potential PET-MAD-S 1.6 (with VASP's single points, to correct its pressure), 6 runs (99 to 102 atoms): 7,041 to 9,775 s each on 4 vCPUs (AMD EPYC).", "r²SCAN+rVV10 relaxation in VASP, 6 runs (99 to 102 atoms): 420 to 980 s each on 16 vCPUs (AMD EPYC).", "r²SCAN response to a field in VASP, 4 runs (99 to 102 atoms): 1,135 to 1,893 s each on 16 vCPUs (AMD EPYC, Intel Xeon).", "r²SCAN+rVV10 force constants in VASP, 4 runs (99 to 102 atoms): 643 to 1,640 s each on 16 vCPUs (AMD EPYC, Intel Xeon).", "r²SCAN+rVV10 elastic constants in VASP, 6 runs (99 to 102 atoms): 1,588 to 2,518 s each on 16 vCPUs (AMD EPYC).", "HSE06 levels in VASP, 4 runs (99 to 102 atoms): 159 to 382 s each on 16 vCPUs (AMD EPYC).", "r²SCAN optical spectrum in VASP, 4 runs (99 to 102 atoms): 483 to 1,256 s each on 16 vCPUs (AMD EPYC, Intel Xeon).", "r²SCAN response to a field in VASP (again, by damped steps, as the Born charges had missed their sum rule), 2 runs (99 atoms): 1,747 to 2,409 s each on 16 vCPUs (AMD EPYC, Intel Xeon)."]}